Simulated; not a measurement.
{"formula": "CrTe", "space_group": "P6_3/mmc", "property": "electric field gradients and quadrupole couplings", "method": {"name": "r²SCAN", "program": "dft", "known_error": "In our tests on 74 crystals, none a known magnet or with a U, 83 quadrupole couplings lay typically 10% from the measured ones, but small ones can be far off, and in four salts with nearly degenerate d orbitals Fe's Mössbauer splittings were mostly 1.6 to 3 times too large."}, "notes": ["The gradients are for atoms at rest. Vzz is the tensor's principal value of largest size. A coupling is the size of eQVzz/h, for the isotope's tabulated quadrupole moment Q (Stone, IAEA, INDC(NDS)-0833, 2021).", "Spin–orbit coupling is left out, which can move the gradients at and beside Te. In our tests it moved some heavy elements' by next to nothing, and Bi's in Bi₂Se₃ by over half.", "The gradients are those of the magnetic state, whose order, uneven filling of the orbitals or slight distortion can give a site a gradient or an asymmetry that the structure's symmetry forbids. Where it makes a site's atoms differ, the largest is given. An NQR line leaves out the hyperfine field of that order, which would split it.", "The remaining notes are on the crystal's structure and ground state.", "r²SCAN can give a metal moments that are too large, or that the real one lacks, and can choose the wrong order.", "r²SCAN's large moments on Cr made several metals' volumes over 5% too large in our tests.", "r²SCAN puts the magnetic metals Cr, Fe and Co too low in energy beside many of their compounds, so this crystal's energy above the hull may be too high."], "caution": "Some of these results are doubtful; see the notes after them.", "structure": {"cell": {"a": 4.127, "c": 6.44}, "sites": [["Cr", "2a", 0, 0, 0], ["Te", "2c", "1/3", "2/3", 0.25]], "relaxed_in": "r²SCAN", "starting_structure": "a calculated one from the Materials Project"}, "values": {"sites": {"Cr": {"Vzz_1e21_V_per_m2": -0.16, "asymmetry": 0.12, "Vzz_axis": "along c (towards a neighbouring Cr)", "isotope": "53Cr", "quadrupole_coupling_size_MHz": 0.563, "highest_NQR_line_MHz": 0.282}, "Te": {"Vzz_1e21_V_per_m2": -3.12, "asymmetry": 0.0}}}, "ground_state": {"method": "r²SCAN", "program": "dft", "energy_above_hull_meV_per_atom": 29, "magnetic_order": "ferromagnetic"}, "notes_on_the_results": {"notes": ["At Cr, a coarser mesh of k-points changes the gradient by 12%.", "Among the atoms of Cr, Vzz lies along 2 different directions.", "By Löwdin's projections, Cr's d orbitals hold 4.89 electrons, and dxy + dx²−y² − (dxz + dyz)/2 − dz² is 0.00, with z along the axis of Vzz. These counts move charge from anions to cations, so they compare only between sites with like neighbours, and to about 0.03 electron. A positive imbalance makes Vzz more positive, but uneven p orbitals, which aren't counted, often outweigh it.", "At Te, a coarser mesh of k-points may change the gradient by up to a quarter, or by 0.04 × 10²¹ V/m² where it is small.", "The remaining notes are on the crystal's structure and ground state.", "The crystal's relaxation began in space group Pnma with 8 atoms in the primitive cell, and ended within 0.03 Å of the higher symmetry of space group P6_3/mmc."]}, "run_times": {"this_property": ["r²SCAN single point with electric field gradients, 2 runs (8 atoms, spin-polarised): 37 s (924 k-points) and 74 s (2,016 k-points) on 16 vCPUs (AMD EPYC).", "r²SCAN single point (8 atoms, 450 k-points, spin-polarised): 26 s on 16 vCPUs (AMD EPYC).", "Together these used 37 vCPU-minutes."]}}